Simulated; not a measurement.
{"formula": "Y5NiS4", "space_group": "C2/m", "property": "orbital make-up of the electronic states", "method": {"name": "r²SCAN, with Löwdin's projections of the states", "program": "our DFT code", "known_error": "In our tests on 61 crystals, our DFT code and VASP agreed within 0.05 eV on a centre and 1 point on a share nine times in ten, but another choice of orbitals often changes a share by 10 to 60% of itself, and typically moves a centre by 0.1 eV, or by 0.3 for an early metal's d and 0.7 for a metal's p."}, "notes": ["Our DFT code projects the states on free atoms' orbitals, made orthogonal by Löwdin's method, and our own script averages over energy, so counts and shares are approximate.", "A shell's centre is the mean energy of the middle 80% of its filled states, over all its element's atoms, and its marks are the means around their 10% and 90% points. Its count includes its share of the bonds, so a formally empty shell has one too.", "Energies are from the Fermi level, and states are counted down to −12 eV, or −17 for Y 4d and S 3p. A shell may have gaps between its marks, so its centre is a mean and needn't be a level. Weight in a distant band can pull a mark far out, and the centre too.", "Densities of states are of both spins, and are converged to about 5%, except beside narrow peaks and in dips. Those at the Fermi level are averaged over about 0.1 eV, so beside a steep edge they take in its tail.", "The rest of the states lies in shells that aren't named, such as most elements' outer s, or in no orbital, as between the atoms. Most metals' empty p shells aren't projected on, so their neighbours' counts and shares take in part of that weight.", "The d shell of Y is wide enough to take in part of the neighbours' states, so its weight in the filled states and at the Fermi level can be too high."], "structure": {"cell": {"a": 13.22, "b": 3.853, "c": 9.738, "beta": 119.99}, "sites": [["Y", "2a", 0, 0, 0], ["Y", "4i", 0.1946, 0, 0.7914], ["Y", "4i", 0.4057, 0, 0.5945], ["Ni", "2c", 0, 0, 0.5], ["S", "4i", 0.196, 0, 0.2976], ["S", "4i", 0.396, 0, 0.0904]], "relaxed_in": "r²SCAN", "starting_structure": "a calculated one from the Alexandria database"}, "values": {"filled_shells": {"Y 4d": {"electrons_per_atom": 2.1, "centre_eV": null, "lower_mark_eV": null, "upper_mark_eV": -0.3}, "Ni 3d": {"electrons_per_atom": 8.9, "centre_eV": -2.01, "lower_mark_eV": -2.3, "upper_mark_eV": -1.7}, "S 3p": {"electrons_per_atom": 4.7, "centre_eV": -5.11, "lower_mark_eV": -6.2, "upper_mark_eV": -4.2}}, "states_at_the_fermi_level_per_eV_per_atom": 0.5, "mean_states_per_eV_per_atom_in_ranges_from_the_fermi_level": {"−1.5 to 0 eV": 0.33, "−0.3 to 0 eV": 0.48, "0 to 0.3 eV": 0.42, "0 to 1.5 eV": 0.48}, "shares_at_the_fermi_level_percent": {"Y 4d": 73, "S 3p": 6, "Ni 3d": 5, "the rest": 16}, "states_at_the_fermi_level_per_eV_per_atom_of_its_element": {"Y 4d": 0.73, "Ni 3d": 0.24, "S 3p": 0.076}}, "ground_state": {"method": "r²SCAN", "program": "our DFT code", "energy_above_hull_meV_per_atom": 22, "magnetic_order": "none"}, "notes_on_the_results": {"notes": ["Part of Y 4d lies far down, among the s bands, which pull its lower mark down to −9.6 eV, and can pull its centre too, which comes out at −3.21 eV, so neither is given as a value.", "Within 1.5 eV of the Fermi level the density of states, per eV and atom and averaged over about 0.1 eV, is highest (0.69) at the upper end of that range. Within 1.5 eV of the Fermi level it is lowest (0.018) at −1.40 eV."]}, "run_times": {"this_property": ["Our DFT code, r²SCAN single point with density of states (10 atoms, 10×10×10 k-mesh, 18×18×18 k-mesh for the density of states): 1.7 min on 16 vCPUs (AMD EPYC)."]}}